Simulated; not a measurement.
{"formula": "Ca2Ni3RuGe4", "space_group": "P-4m2", "property": "orbital make-up of the electronic states", "method": {"name": "r²SCAN, with Löwdin's projections of the states", "program": "our DFT code", "known_error": "In our tests on 61 crystals, our DFT code and VASP agreed within 0.05 eV on a centre and 1 point on a share nine times in ten, but another choice of orbitals often changes a share by 10 to 60% of itself, and typically moves a centre by 0.1 eV, or by 0.3 for an early metal's d and 0.7 for a metal's p."}, "notes": ["Our DFT code projects the states on free atoms' orbitals, made orthogonal by Löwdin's method, and our own script averages over energy, so counts and shares are approximate.", "A shell's centre is the mean energy of the middle 80% of its filled states, over all its element's atoms, and its marks are the means around their 10% and 90% points. Its count includes its share of the bonds, so a formally empty shell has one too.", "Energies are from the Fermi level, and states are counted down to −12 eV, or −17 for Ge 4s and Ge 4p. A shell may have gaps between its marks, so its centre is a mean and needn't be a level. Weight in a distant band can pull a mark far out, and the centre too.", "Densities of states are of both spins, and are converged to about 5%, except beside narrow peaks and in dips. Those at the Fermi level are averaged over about 0.1 eV, so beside a steep edge they take in its tail.", "The rest of the states lies in shells that aren't named, such as most elements' outer s, or in no orbital, as between the atoms. Most metals' empty p shells aren't projected on, so their neighbours' counts and shares take in part of that weight.", "The empty d shell of Ca is projected on for the shares, and not for the counts.", "The d shell of Ca is wide enough to take in part of the neighbours' states, so its weight at the Fermi level can be too high."], "values": {"filled_shells": {"Ni 3d": {"electrons_per_atom": 8.9, "centre_eV": -2.03, "lower_mark_eV": -3.5, "upper_mark_eV": -1.0}, "Ru 4d": {"electrons_per_atom": 7.6, "centre_eV": -2.4, "lower_mark_eV": -4.7, "upper_mark_eV": -0.8}, "Ge 4s": {"electrons_per_atom": 1.5, "centre_eV": -8.98, "lower_mark_eV": -11.0, "upper_mark_eV": -4.1}, "Ge 4p": {"electrons_per_atom": 3.2, "centre_eV": -3.37, "lower_mark_eV": -6.2, "upper_mark_eV": -0.8}}, "states_at_the_fermi_level_per_eV_per_atom": 0.4, "mean_states_per_eV_per_atom_in_ranges_from_the_fermi_level": {"−1.5 to 0 eV": 0.76, "−0.3 to 0 eV": 0.45, "0 to 0.3 eV": 0.37, "0 to 1.5 eV": 0.43}, "shares_at_the_fermi_level_percent": {"Ge 4p": 31, "Ni 3d": 29, "Ca 3d": 15, "Ru 4d": 14, "Ge 4s": 3, "the rest": 7}, "states_at_the_fermi_level_per_eV_per_atom_of_its_element": {"Ca 3d": 0.3, "Ni 3d": 0.39, "Ru 4d": 0.55, "Ge 4s": 0.035, "Ge 4p": 0.31}}, "structure": {"cell": {"a": 4.052, "c": 9.998}, "sites": [["Ca", "2g", 0, 0.5, 0.2554], ["Ni", "1a", 0, 0, 0], ["Ni", "2g", 0, 0.5, 0.6265], ["Ru", "1b", 0.5, 0.5, 0], ["Ge", "1c", 0.5, 0.5, 0.5], ["Ge", "1d", 0, 0, 0.5], ["Ge", "2g", 0, 0.5, 0.8673]], "relaxed_in": "r²SCAN", "starting_structure": "a calculated one from the Alexandria database"}, "ground_state": {"method": "r²SCAN", "program": "our DFT code", "energy_above_hull_meV_per_atom": 14, "magnetic_order": "none"}, "notes_on_the_results": {"notes": ["Within 1.5 eV of the Fermi level the density of states, per eV and atom and averaged over about 0.1 eV, is highest (1.40) at the lower end of that range. Within 1.5 eV of the Fermi level it is lowest (0.34) at the upper end of that range."]}, "run_times": {"this_property": ["Our DFT code, r²SCAN single point with density of states, 2 runs (10 atoms, 324 k-points, 1,792-point k-mesh for the density of states): 33 s each on 16 vCPUs (AMD EPYC).", "Of these, the runs added for the analysis of the shells (methods run: r²SCAN) used 8.8 vCPU-minutes.", "Of these, the runs added for the analysis of the Fermi level (methods run: r²SCAN) used 8.8 vCPU-minutes.", "A calculation may also rest on runs that weren't added for it."]}}